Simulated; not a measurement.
{"formula": "PbPdIrO6", "space_group": "P-31c", "property": "effective masses", "method": {"name": "r²SCAN without spin–orbit coupling or phonons, as the bare bands' conductivity masses, averaged over each edge's carriers at 300 K", "program": "The DFT code and BoltzTraP2 26.3.1"}, "notes": ["A carrier's mass is the harmonic mean over directions.", "The distance to the next band is the least at one k-point, among the states within 0.1 eV of the edge.", "The moments are held in their order, which a real crystal may have lost at 300 K. Another order, even of nearly the same energy, can halve or double a heavy mass.", "Values are capped at 50 mₑ. A heavier mass is only rough, and the interpolation's noise can make it far too light.", "Coordinates of k are in the reciprocal axes of the conventional cell.", "The remaining notes are on the crystal's structure and ground state.", "With spin–orbit coupling a gap in r²SCAN is usually too narrow, so it needn't be nearer the real one than the gap without.", "The magnetic orders were compared without spin–orbit coupling, which is strong on Ir, and can change which is lowest.", "r²SCAN can choose the wrong magnetic order, or give one to a crystal that really has none."], "caution": "Some of these results are doubtful; see the notes after them.", "values": {"electron_mass_mₑ": 15, "electron_masses_by_direction_mₑ": {"in the ab plane": 10, "along c": "over 50"}, "electron_density_of_states_mass_mₑ": 20, "effective_density_of_conduction_states_at_300_K_per_cm3": 2.3e+21, "conduction_bottom_at": "near k = (0.23, −0.11, 0.13)", "distance_to_the_next_conduction_band_of_its_spin_eV": 0.05, "hole_mass_mₑ": 0.49, "hole_masses_by_direction_mₑ": {"in the ab plane": 1.1, "along c": 0.23}, "hole_density_of_states_mass_mₑ": 1.1, "effective_density_of_valence_states_at_300_K_per_cm3": 2.8e+19, "valence_top_at": "Γ", "distance_to_the_next_valence_band_of_its_spin_eV": 0.56}, "structure": {"cell": {"a": 5.23, "c": 10.243}, "sites": [["Pb", "2b", 0, 0, 0], ["Pd", "2c", "1/3", "2/3", 0.25], ["Ir", "2d", "2/3", "1/3", 0.25], ["O", "12i", 0.0085, 0.3757, 0.6459]], "relaxed_in": "r²SCAN", "starting_structure": "a calculated one from the Alexandria database"}, "ground_state": {"method": "r²SCAN", "program": "dft", "energy_above_hull_meV_per_atom": 51, "magnetic_order": "antiferromagnetic"}, "notes_on_the_results": {"notes": ["Spin–orbit coupling, which is left out, takes much of r²SCAN's gap, so the real masses may be far from these, and even several times lighter.", "The conduction band comes within 0.02 eV of its bottom at a point near k = (0.2, 0, 0) too.", "Electrons, whose edge lies at a point near k = (0.23, −0.11, 0.13): 10.4 mₑ in the ab plane and 80 along c, with a harmonic mean of 14.7. Their band comes within 0.02 eV of that edge at a point near k = (0.2, 0, 0). Their density-of-states mass, with all bands and valleys, is 20.2 mₑ. At the edge's own wavevector, the next band of its spin lies 0.24 eV higher. Among the states within 0.1 eV of the edge, that vertical distance falls to about 0.05 eV.", "The gap of these bands, 0.13 eV, is well under HSE06's, 0.57, but HSE06 can overstate the gaps of such compounds, so either may be the nearer.", "The real crystal may be a metal, without these band edges.", "The remaining notes are on the crystal's structure and ground state.", "Without a U, the gap in r²SCAN of a compound with moments on an open d shell can be several times too narrow."], "on_the_method": {"known_error": "We have no test on magnets or on bands as narrow as its electrons', whose masses depend strongly on the functional, and whose real carriers often hop as small polarons."}}, "run_times": {"this_property": ["r²SCAN single point with band energies, 7 runs (18 atoms, 196 k-points, spin-polarised): from 16 s (bands at 1 k-point) to 1.9 min (bands at 320 k-points) on 16 vCPUs (Intel Xeon), summing to 8.5 min.", "BoltzTraP2, band interpolation and Boltzmann transport (18 atoms, 10 bands, 701 irreducible k-points): 31 s on 4 vCPUs (Intel Xeon).", "Together these used 2.3 vCPU-hours."]}}